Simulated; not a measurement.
{"formula": "LaYPtAg", "space_group": "F-43m", "property": "relaxed structure and formation energy", "method": {"name": "r²SCAN", "program": "our DFT code", "known_error": "On alloys and other crystals with few anions or none in our tests, it missed measured formation enthalpies by 0.05 eV per atom and volumes by 1.5% on average. Its competing phases and elements may have used any of our builds. Put on one zero, their energies agreed within 0.13 meV per atom in nine of ten, but about one magnetic run in fifty ended in another state."}, "notes": ["A learned potential took the relaxation's first steps, and DFT finished it. No distortion of lower symmetry was looked for, except any that an order of spins or orbitals brings, so the crystal may be unstable against one.", "The values with spin–orbit coupling rest on a further run, with no atom moved. All the others leave it out. In our tests on six compounds, our DFT code and VASP differed by 0.01 eV per atom on average in the coupling's effect on the formation energy.", "The hull is built from a list of measured and predicted phases of these elements, in the same method. Most of those were relaxed by a learned potential and then loosely by DFT, which in a few left the potential's cell as it was.", "In our tests the cohesive energies of 22 transition metals missed by 0.4 eV per atom on average, and a compound carries its elements' errors in proportion.", "The states at the Fermi level are averaged over about 0.1 eV.", "The formation energy is relative to double hcp La, hcp Y (ferromagnetic in r²SCAN, unlike the real metal; the moments lower that metal by about 40 meV per Y atom), fcc Pt and fcc Ag.", "Our list of phases has no other structure of this formula, so none was compared."], "structure": {"cell": {"a": 7.278}, "sites": [["La", "4a", 0, 0, 0], ["Y", "4b", 0.5, 0.5, 0.5], ["Pt", "4c", 0.25, 0.25, 0.25], ["Ag", "4d", 0.75, 0.75, 0.75]], "relaxed_in": "r²SCAN", "before_relaxation": {"source": "a calculated one from the Alexandria database", "space_group": "F-43m", "cell": {"a": 7.306}, "sites": [["La", "4a", 0, 0, 0], ["Y", "4b", 0.5, 0.5, 0.5], ["Pt", "4c", 0.25, 0.25, 0.25], ["Ag", "4d", 0.75, 0.75, 0.75]]}}, "values": {"formation_energy_eV_per_atom": -0.725, "energy_above_hull_meV_per_atom": 96, "cohesive_energy_eV_per_atom": 4.88, "band_gap_eV": 0.0, "states_at_fermi_level_per_eV_per_atom": 0.67, "unenhanced_sommerfeld_coefficient_mJ_per_K2_per_mol_of_atoms": 1.58, "density_g_per_cm3": 9.14, "volume_Å3_per_atom": 24.1, "magnetic_order": "none", "formation_energy_with_spin_orbit_eV_per_atom": -0.714, "band_gap_with_spin_orbit_eV": 0.0, "states_at_fermi_level_with_spin_orbit_per_eV_per_atom": 0.67, "dimensions_of_bonding": 3, "is_polar": false, "nearest_neighbours_Å": {"La–Ag": 3.15, "La–Pt": 3.15, "Y–Pt": 3.15}, "neighbours": {"La": "4 Pt at 3.15 Å, 4 Ag at 3.15 Å and 6 Y at 3.64 Å", "Y": "4 Pt at 3.15 Å, 4 Ag at 3.15 Å and 6 La at 3.64 Å", "Pt": "4 La at 3.15 Å, 4 Y at 3.15 Å and 6 Ag at 3.64 Å", "Ag": "4 La at 3.15 Å, 4 Y at 3.15 Å and 6 Pt at 3.64 Å"}, "lowest_mixture_of_other_formulas": [{"formula": "La2PtAg", "space_group": "P2_1/m", "share_of_atoms": 0.5, "formation_energy_eV_per_atom": -0.792, "structure_is_by_analogy": true}, {"formula": "Y2PtAg", "space_group": "P2_1/m", "share_of_atoms": 0.5, "formation_energy_eV_per_atom": -0.851, "structure_is_by_analogy": true}], "energy_above_that_mixture_meV_per_atom": 96}, "notes_on_the_results": {"notes": ["No lower state came from starting with parallel or opposed spins."]}, "run_times": {"relaxation_and_ground_state": ["The learned potential PET-MAD, first guess at the structure, which DFT may not use (4 atoms): 13 s on 4 vCPUs (AMD EPYC).", "Our DFT code, r²SCAN single point, 9 runs: from 5 s (4 atoms, 7×7×7 k-mesh, light settings) to 26 s (8 atoms, 256 k-points, spin-polarised, light settings) on 4 vCPUs, summing to 88 s.", "Our DFT code, r²SCAN relaxation, 2 runs (4 atoms): 9 s (432 k-points, 4 steps) and 18 s (13×13×13 k-mesh, 3 steps) on 4 vCPUs (AMD EPYC).", "Our DFT code, r²SCAN single point with band energies (4 atoms, 8×8×8 k-mesh, bands at 96 k-points): 14 s on 4 vCPUs (AMD EPYC).", "Our DFT code, r²SCAN single point with density of states (4 atoms, 11×11×11 k-mesh): 12 s on 4 vCPUs (AMD EPYC).", "Our DFT code, r²SCAN+SOC single point with density of states (4 atoms, 11×11×11 k-mesh): 8 s on 16 vCPUs (AMD EPYC).", "Together these used 12 vCPU-minutes."]}}